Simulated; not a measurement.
{"material": "ZrO2 with Sc on 6.25% of the cation sites and compensating vacancies on 1.56% of the O sites, as a (111) film at +1% biaxial strain", "series": ["Fluorite oxides with 2 Sc on cation sites and 1 anion vacancy, in a cell of 32 formula units, as a (111) film at +1% strain: the host changes", "ZrO2 with 2 X on cation sites and 1 anion vacancy, in a cell of 32 formula units, as a (111) film at +1% strain: the element X changes", "ZrO2 with 2 Sc on cation sites and 1 anion vacancy, in a cell of 32 formula units, as a (111) film: the strain changes"], "method": "Plane-wave PAW DFT in our DFT code, with static nuclei, in a neutral periodic cell of 32 formula units, Zr30Sc2O63. Structures were searched with the learned potential PET-MAD, which also proposed the steps, and relaxed on r²SCAN+rVV10's forces at the k-point (¼, ¼, ¼). Values in r²SCAN, PBEsol and LDA are each relaxed again in that functional, on its own lattice, and HSE06's are single points on the r²SCAN+rVV10 structures. Energies, gaps and charges are taken on four k-points that include Γ, after a search for lower electronic states, which also tries spin in the main method, and in the others if the gap is narrow. A gap is between the last filled and the first empty level there, a defect's included. The smooth cutoff is centred at 570 eV, or 510 eV in HSE06. The film is a bulk cell with no surfaces, whose plane is held at this strain from the same composition's stress-free polar phase (positive is tensile). It can stretch and shear out of that plane. The polar phase's long axis is a, its polar and spacer layers alternate along b, and its polar axis is c. Space groups are those of the pure oxides. The starting state was tested for a plateau by relaxing its atoms further, towards 0.001 eV/Å, and then its cell if they moved, and any fall of over 0.5 meV per formula unit was kept. The reversed states and any minimum on a route weren't tested so. The cations are in one fixed quasi-random arrangement. Coordinations are Hoppe's effective ones, with their weighted bond lengths. The dopants' and vacancies' sites aren't searched again in the reversed state, so it can differ in energy. Uniform reversal is a climbing elastic band on which the rows of anions along c are held in step, as is the ions' net shift along a and b. The atoms are otherwise free. A barrier is its top over the starting state. That top wasn't tested for a second unstable direction, so a lower way may lie beside it. The polarisation is half the charge that a reversal moves along c, by Berry phases. Those phases, and the images' and the reversed state's energies, are at (¼, ¼, ¼). The steepest slope is the field along c at which the band's own path would run downhill throughout. Nothing is relaxed in a field, so it only estimates the intrinsic coercive field. Real films switch by nuclei and moving walls, at lower fields. The free path holds no atoms, and its barrier depends on the cell's size. It was searched with PET-MAD, on which its way between the saddles rests. The other methods have only the saddle that is highest in the main one.", "known_errors": ["The checks against measurements give mean differences, for r²SCAN+rVV10 unless another method is named. Our marks were set beforehand. A value's is in brackets, and changes between compositions or stresses have to be within 50% of their size, with 80% going the right way.", "The polarisation by the tetragonal route, against spontaneous ones inferred from Y-doped HfO2 films: 12% off on 3 values (mark 20%). This met our marks.", "That polarisation, against √3 times the remanent one of (111) HfO2 films with Ce, Y or Zr: 2.1 times as large on 5 values (mark 20%); the changes are 46% off; 2 of 2 go the right way. This missed our marks. A remanent value counts only the part of a film that is polar and switches.", "The steepest slope of a uniform reversal's energy against its polarisation, on the route where it's least, against the coercive fields along c of (111) HfO2 films with Ce, Y or Zr: 7.7 times as large on 5 values (mark 50%). This missed our marks. Films switch by nuclei and moving walls.", "Barriers have no measured values. Other dopants weren't checked, nor the effects of vacancies or strain.", "VASP's r²SCAN+rVV10 differs by 4% on 22 barriers (of 74 meV per formula unit on average).", "In undoped crystals, on 24 barriers (of 106 meV per formula unit on average), the differences from the RPA are 5% for r²SCAN+rVV10, 7% for r²SCAN, 5% for PBEsol, 9% for LDA and 12% for HSE06.", "The free path is searched twice, the second time harder, and the lower sound one is kept. ", "Our DFT code warns that the Berry phases' mesh is coarse, but 2×2×4 k-points changed 15 polarisations by 0.3% at most.", "Another quasi-random arrangement of the dopants changed 48 uniform barriers by 11% on average, and 37 meV per formula unit at most."], "starting_state": {"r²SCAN+rVV10": {"a_b_c_A": [5.281, 5.075, 5.116], "angles_deg": [90.7, 90.7, 90.8], "volume_per_cation_site_A3": 34.27, "by_element": {"Sc": {"bond_A": 2.142, "bader_charge_e": 2.12}, "Zr": {"coordination": 6.6, "bond_A": 2.147, "bader_charge_e": 2.69}, "O": {"coordination": 3.4, "bond_A": 2.147, "bader_charge_e": -1.35}}, "mean_anion_shifts_from_fluorite_A": {"tetragonal_along_a": 0.347, "polar_along_c": 0.26, "antipolar_along_c": 0.256}, "mean_stress_in_the_plane_GPa": 3.2}, "gap_eV": {"r²SCAN+rVV10": 3.82, "HSE06": 4.95}}, "uniform_reversal": {"by the tetragonal structure": {"motion": "The threefold oxygens go back through their fluorite sites, and the same layers end polar.", "barrier_meV_per_formula_unit": {"r²SCAN+rVV10": 28.7, "r²SCAN": 28.7, "PBEsol": 29.0, "HSE06": 29.6}, "polarisation_uC_per_cm2": {"r²SCAN+rVV10": 47.2, "r²SCAN": 45.2, "PBEsol": 48.0, "LDA": 49.8}, "steepest_slope_as_a_field_there_and_back_MV_per_cm": {"r²SCAN+rVV10": [7.6, 7.3], "r²SCAN": [7.6, 7.1], "PBEsol": [7.6, 7.3], "LDA": [7.2, 7.0]}, "reversed_state's_energy_meV_per_formula_unit": {"r²SCAN+rVV10": 5.8, "PBEsol": 5.6, "LDA": 5.4}, "r²SCAN+rVV10": {"tetragonal_minimum": "yes", "polarisation_normal_to_the_film_uC_per_cm2": 27.1, "anions'_mean_travel_against_the_cations_A": 0.52, "effective_charge_of_an_anion_over_that_travel_e": -1.97, "images": {"charge_switched_uC_per_cm2": [0.0, 6.3, 12.6, 18.8, 24.1, 35.6, 46.4, 56.8, 65.0, 71.1, 80.8, 87.8, 94.3], "energy_meV_per_formula_unit": [0.0, 4.8, 14.8, 22.5, 24.5, 17.7, 12.1, 18.2, 26.2, 28.7, 21.3, 10.7, 5.8], "largest_force_left_eV_per_A": 0.03}}, "top": {"r²SCAN+rVV10": {"a_b_c_A": [5.251, 5.103, 5.098], "angles_deg": [90.6, 91.2, 90.8], "volume_per_cation_site_A3": 34.14, "by_element": {"Sc": {"coordination": 6.0, "bond_A": 2.137, "bader_charge_e": 2.12}, "Zr": {"coordination": 6.3, "bond_A": 2.139, "bader_charge_e": 2.69}, "O": {"coordination": 3.2, "bond_A": 2.139, "bader_charge_e": -1.35}}, "mean_anion_shifts_from_fluorite_A": {"tetragonal_along_a": 0.3, "polar_along_c": -0.125, "antipolar_along_c": -0.102}, "mean_stress_in_the_plane_GPa": 2.3}, "gap_eV": {"r²SCAN+rVV10": 4.2, "HSE06": 5.33}}}, "with the layers changing roles": {"motion": "The spacer layers turn polar as the polar ones turn into spacers. Halfway is the Pbcn structure, or the tetragonal one where the antipolar shift vanishes.", "barrier_meV_per_formula_unit": {"r²SCAN+rVV10": 28.9, "r²SCAN": 28.1, "PBEsol": 28.9, "LDA": 26.9, "HSE06": 28.3}, "polarisation_uC_per_cm2": {"r²SCAN+rVV10": 46.6, "r²SCAN": 44.5, "PBEsol": 47.3, "LDA": 49.2}, "steepest_slope_as_a_field_there_and_back_MV_per_cm": {"r²SCAN+rVV10": [7.5, 6.5], "r²SCAN": [7.4, 6.6], "PBEsol": [7.5, 6.3], "LDA": [6.9, 6.0]}, "reversed_state's_energy_meV_per_formula_unit": {"r²SCAN+rVV10": 9.3, "r²SCAN": 8.8, "PBEsol": 10.0, "LDA": 11.0}, "antipolar_shift_near_halfway_A": {"r²SCAN+rVV10": 0.02, "r²SCAN": 0.01, "PBEsol": 0.01, "LDA": 0.01}, "r²SCAN+rVV10": {"polarisation_normal_to_the_film_uC_per_cm2": 26.8, "anions'_mean_travel_against_the_cations_A": 0.515, "effective_charge_of_an_anion_over_that_travel_e": -1.96, "images": {"charge_switched_uC_per_cm2": [0.0, 5.1, 10.4, 16.3, 24.9, 29.7, 37.4, 47.4, 56.3, 63.6, 70.3, 76.5, 82.4, 87.8, 93.2], "energy_meV_per_formula_unit": [0.0, 3.1, 10.9, 19.6, 24.9, 23.7, 18.4, 14.6, 18.2, 25.0, 28.9, 26.9, 20.2, 12.8, 9.3], "largest_force_left_eV_per_A": 0.06}}, "top": {"r²SCAN+rVV10": {"a_b_c_A": [5.247, 5.105, 5.09], "angles_deg": [90.7, 91.3, 90.8], "volume_per_cation_site_A3": 34.07, "by_element": {"Sc": {"coordination": 5.9, "bond_A": 2.126, "bader_charge_e": 2.12}, "Zr": {"coordination": 6.3, "bond_A": 2.137, "bader_charge_e": 2.69}, "O": {"coordination": 3.2, "bond_A": 2.138, "bader_charge_e": -1.35}}, "mean_anion_shifts_from_fluorite_A": {"tetragonal_along_a": 0.301, "polar_along_c": -0.122, "antipolar_along_c": 0.108}, "mean_stress_in_the_plane_GPa": 1.3}, "gap_eV": {"r²SCAN+rVV10": 4.23, "HSE06": 5.35}}}, "across the cation planes": {"motion": "The threefold oxygens go on through a plane of cations, by the Pbcm structure. That moves charge the opposite way to the other two routes.", "barrier_meV_per_formula_unit": {"r²SCAN+rVV10": 140.8, "r²SCAN": 150.0, "PBEsol": 141.9, "LDA": 143.3, "HSE06": 168.4}, "polarisation_uC_per_cm2": {"r²SCAN+rVV10": 67.8, "r²SCAN": 69.1, "PBEsol": 67.6, "LDA": 67.6}, "steepest_slope_as_a_field_there_and_back_MV_per_cm": {"r²SCAN+rVV10": [15.2, 15.1], "r²SCAN": [15.9, 15.6], "PBEsol": [15.7, 15.5], "LDA": [16.7, 16.3]}, "reversed_state's_energy_meV_per_formula_unit": {"r²SCAN+rVV10": -1.0, "r²SCAN": -1.0, "PBEsol": -1.1, "LDA": -1.2}, "r²SCAN+rVV10": {"polarisation_normal_to_the_film_uC_per_cm2": 38.9, "anions'_mean_travel_against_the_cations_A": 0.734, "effective_charge_of_an_anion_over_that_travel_e": -2.01, "images": {"charge_switched_uC_per_cm2": [0.0, 8.2, 18.9, 32.3, 48.6, 67.2, 85.8, 102.3, 116.3, 127.4, 135.6], "energy_meV_per_formula_unit": [0.0, 7.8, 34.8, 78.3, 121.5, 140.6, 122.5, 80.9, 36.0, 7.1, -1.0], "largest_force_left_eV_per_A": 0.05}}, "top": {"r²SCAN+rVV10": {"a_b_c_A": [5.314, 5.028, 5.059], "angles_deg": [91.9, 90.9, 90.9], "volume_per_cation_site_A3": 33.76, "by_element": {"Sc": {"coordination": 5.4, "bond_A": 2.093, "bader_charge_e": 2.1}, "Zr": {"coordination": 6.0, "bond_A": 2.131, "bader_charge_e": 2.67}, "O": {"coordination": 3.1, "bond_A": 2.117, "bader_charge_e": -1.34}}, "mean_anion_shifts_from_fluorite_A": {"tetragonal_along_a": 0.345, "polar_along_c": 0.617, "antipolar_along_c": 0.617}, "mean_stress_in_the_plane_GPa": 4.3}, "gap_eV": {"r²SCAN+rVV10": 3.73, "HSE06": 4.81}}}}, "easiest_uniform_route": {"r²SCAN+rVV10": "by the tetragonal structure or with the layers changing roles (within 2 meV)", "r²SCAN": "with the layers changing roles or by the tetragonal structure (within 2 meV)", "PBEsol": "with the layers changing roles or by the tetragonal structure (within 2 meV)", "HSE06": "with the layers changing roles or by the tetragonal structure (within 2 meV)"}, "lowest_free_path_found": {"search": "PET-MAD relaxed 14 paths, towards 3 reversed states. The one that was kept, by its r²SCAN+rVV10 top, began as the route by the tetragonal structure, taken as a moving front. It has 2 high summits in PET-MAD, of which r²SCAN+rVV10 refined 1.", "barrier_meV_per_formula_unit": {"r²SCAN+rVV10": 26.1, "r²SCAN": 26.6, "PBEsol": 26.3, "LDA": 22.5, "HSE06": 27.1}, "r²SCAN+rVV10": {"barrier_eV_per_cell": 0.84, "barrier_over_the_lowest_uniform_one": 0.91, "rows_of_oxygen_at_the_top": {"under a fifth of the way": 0, "on their way": 7, "over four fifths of the way": 1}}, "top": {"r²SCAN+rVV10": {"a_b_c_A": [5.25, 5.099, 5.096], "angles_deg": [90.7, 91.2, 90.8], "volume_per_cation_site_A3": 34.09, "by_element": {"Sc": {"bond_A": 2.146, "bader_charge_e": 2.13}, "Zr": {"coordination": 6.3, "bond_A": 2.14, "bader_charge_e": 2.69}, "O": {"coordination": 3.2, "bond_A": 2.141, "bader_charge_e": -1.35}}, "mean_anion_shifts_from_fluorite_A": {"tetragonal_along_a": 0.3, "polar_along_c": -0.128, "antipolar_along_c": -0.103}, "mean_stress_in_the_plane_GPa": 2.0}, "gap_eV": {"r²SCAN+rVV10": 4.27, "HSE06": 5.4}}}, "changes": {"from": "ZrO2 with Sc on 6.25% of the cation sites and compensating vacancies on 1.56% of the O sites, as a (111) film at 0% biaxial strain", "the barrier to uniform reversal by the tetragonal structure, in meV per formula unit": {"r²SCAN+rVV10": -1.6, "r²SCAN": -1.8, "PBEsol": -1.2, "LDA": -0.4, "HSE06": -1.3, "methods_agree_on_the_sign": "too close to tell"}, "the barrier to uniform reversal with the layers changing roles, in meV per formula unit": {"r²SCAN+rVV10": -6.9, "r²SCAN": -7.0, "PBEsol": -6.6, "HSE06": -6.2, "methods_agree_on_the_sign": "yes"}, "the barrier to uniform reversal across the cation planes, in meV per formula unit": {"r²SCAN+rVV10": 5.7, "r²SCAN": 5.2, "PBEsol": 4.7, "LDA": 5.6, "HSE06": 4.6, "methods_agree_on_the_sign": "yes"}, "the barrier on the lowest free path found, in meV per formula unit": {"r²SCAN+rVV10": -2.1, "r²SCAN": -2.2, "PBEsol": -1.8, "LDA": -1.0, "HSE06": -2.0, "methods_agree_on_the_sign": "too close to tell", "note": "The two paths differ in kind, as only one has its rows in step at its top."}, "the polarisation that reverses by the tetragonal structure, in μC/cm²": {"r²SCAN+rVV10": -2.4, "r²SCAN": -2.6, "PBEsol": -2.3, "LDA": -2.1, "methods_agree_on_the_sign": "yes"}, "the polarisation that reverses across the cation planes, in μC/cm²": {"r²SCAN+rVV10": 1.5, "r²SCAN": 1.5, "PBEsol": 1.4, "LDA": 1.2, "methods_agree_on_the_sign": "yes"}}, "r²SCAN+rVV10_structure_at_the_top_by_the_tetragonal_structure": {"cell_A": [[10.502, -0.017, -0.093], [-0.124, 10.205, -0.093], [-0.124, -0.017, 10.196]], "fractional_positions": {"Sc": "0.9871 0.0062 0.0315; 0.2488 0.5151 0.2887", "Zr": "0.9945 0.0050 0.5266; 0.0122 0.2494 0.2733; 0.0029 0.2501 0.7764; 0.9945 0.5060 0.0307; 0.9945 0.5022 0.5230; 0.0109 0.7532 0.2699; 0.0081 0.7493 0.7789; 0.2563 0.0034 0.2744; 0.2548 0.9941 0.7675; 0.2298 0.2289 0.0107; 0.2388 0.2466 0.5251; 0.2568 0.5032 0.7767; 0.2413 0.7419 0.0278; 0.2412 0.7417 0.5267; 0.4897 0.0084 0.0269; 0.4932 0.0055 0.5278; 0.5109 0.2457 0.2822; 0.5022 0.2512 0.7775; 0.5077 0.5121 0.0162; 0.4927 0.5036 0.5213; 0.5071 0.7464 0.2725; 0.5081 0.7536 0.7703; 0.7599 0.0040 0.2760; 0.7613 0.0004 0.7720; 0.7399 0.2437 0.0261; 0.7428 0.2423 0.5287; 0.7560 0.5018 0.2744; 0.7599 0.5051 0.7738; 0.7464 0.7517 0.0239; 0.7451 0.7431 0.5223", "O": "0.1404 0.1156 0.1490; 0.1044 0.1183 0.3963; 0.1448 0.1160 0.6467; 0.1004 0.1157 0.8985; 0.1075 0.3645 0.1275; 0.1593 0.3661 0.3853; 0.0843 0.3583 0.6269; 0.1601 0.3570 0.8723; 0.1438 0.6191 0.1502; 0.1032 0.6218 0.3992; 0.1468 0.6136 0.6485; 0.1051 0.6124 0.8986; 0.0900 0.8602 0.1236; 0.1683 0.8631 0.3787; 0.0913 0.8624 0.6296; 0.1713 0.8499 0.8718; 0.3876 0.1521 0.1423; 0.3554 0.1361 0.3986; 0.3945 0.1309 0.6490; 0.3485 0.1240 0.8942; 0.4088 0.3943 0.3618; 0.3397 0.3856 0.6334; 0.4010 0.3778 0.9033; 0.3940 0.6101 0.1494; 0.3565 0.6414 0.4019; 0.3965 0.6283 0.6498; 0.3586 0.6316 0.8992; 0.3388 0.8905 0.1266; 0.4205 0.8968 0.3700; 0.3443 0.8842 0.6261; 0.4179 0.8912 0.8746; 0.6403 0.1173 0.1510; 0.6075 0.1139 0.4015; 0.6441 0.1186 0.6525; 0.5971 0.1256 0.9023; 0.5772 0.3649 0.1327; 0.6628 0.3599 0.3817; 0.5840 0.3600 0.6287; 0.6564 0.3726 0.8841; 0.6494 0.6203 0.1437; 0.6025 0.6134 0.3926; 0.6468 0.6150 0.6423; 0.6083 0.6240 0.8910; 0.5838 0.8594 0.1225; 0.6679 0.8547 0.3720; 0.5921 0.8622 0.6255; 0.6657 0.8657 0.8775; 0.8892 0.1407 0.1487; 0.8557 0.1342 0.4002; 0.8947 0.1316 0.6468; 0.8475 0.1396 0.8943; 0.8380 0.3925 0.1251; 0.9121 0.3901 0.3731; 0.8379 0.3874 0.6301; 0.9126 0.3928 0.8787; 0.8960 0.6350 0.1476; 0.8531 0.6313 0.3974; 0.8977 0.6321 0.6471; 0.8567 0.6364 0.8978; 0.8387 0.8918 0.1298; 0.9171 0.8919 0.3754; 0.8409 0.8889 0.6242; 0.9160 0.8922 0.8753"}}, "run_times": ["tighter r²SCAN+rVV10 relaxations of the phases in our DFT code, 6 runs (95 atoms): 39 to 194 s each on 8 vCPUs (AMD EPYC, Intel Xeon).", "one route's r²SCAN+rVV10 relaxations and elastic bands in our DFT code, with starts and steps from PET-MAD, 3 runs (95 atoms): 967 to 1,700 s each on 8 vCPUs (AMD EPYC, Intel Xeon).", "a search for paths with PET-MAD, and its r²SCAN+rVV10 saddles in our DFT code, 2 runs (95 atoms): 978 to 1,421 s each on 16 vCPUs (AMD EPYC, Intel Xeon).", "r²SCAN+rVV10 single points in our DFT code, with a search for lower electronic states and Bader charges (95 atoms): 2,488 s on 8 vCPUs (Intel Xeon).", "the phases, bands and saddle relaxed again in r²SCAN, in our DFT code, with steps from PET-MAD (95 atoms): 1,892 s on 8 vCPUs (AMD EPYC).", "tighter r²SCAN relaxations of the phases in our DFT code (95 atoms): 643 s on 8 vCPUs (Intel Xeon).", "r²SCAN single points in our DFT code, with a search for lower electronic states (95 atoms): 779 s on 8 vCPUs (AMD EPYC).", "the phases, bands and saddle relaxed again in PBEsol, in our DFT code, with steps from PET-MAD (95 atoms): 1,348 s on 8 vCPUs (Intel Xeon).", "tighter PBEsol relaxations of the phases in our DFT code (95 atoms): 392 s on 8 vCPUs (Intel Xeon).", "PBEsol single points in our DFT code, with a search for lower electronic states (95 atoms): 240 s on 8 vCPUs (Intel Xeon).", "the phases, bands and saddle relaxed again in LDA, in our DFT code, with steps from PET-MAD (95 atoms): 1,472 s on 8 vCPUs (Intel Xeon).", "tighter LDA relaxations of the phases in our DFT code (95 atoms): 334 s on 8 vCPUs (Intel Xeon).", "LDA single points in our DFT code, with a search for lower electronic states (95 atoms): 310 s on 8 vCPUs (Intel Xeon).", "HSE06 single points in our DFT code, with a search for lower electronic states (95 atoms): 3,437 s on 16 vCPUs (Intel Xeon).", "r²SCAN+rVV10 single points in our DFT code, with a search for lower electronic states and Berry phases (95 atoms): 3,302 s on 8 vCPUs (Intel Xeon).", "r²SCAN single points in our DFT code, with a search for lower electronic states and Berry phases (95 atoms): 3,421 s on 8 vCPUs (Intel Xeon).", "PBEsol single points in our DFT code, with a search for lower electronic states and Berry phases (95 atoms): 572 s on 8 vCPUs (Intel Xeon).", "LDA single points in our DFT code, with a search for lower electronic states and Berry phases (95 atoms): 344 s on 8 vCPUs (AMD EPYC)."]}